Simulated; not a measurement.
{"formula": "HfNbMoAl", "space_group": "F-43m", "property": "plasma frequency and Fermi velocity", "method": {"name": "r²SCAN", "program": "The DFT code and BoltzTraP2 26.3.1", "known_error": "In our tests on 28 metals, its plasma frequencies missed the measured ones by 13% in the median and were mostly too high, most of all in the magnets Fe and FeSn, at 1.7 and 2.6 times the measured."}, "notes": ["BoltzTraP2 interpolated the bands from 1540 irreducible k-points. The sums over the Fermi surface are at 300 K, without spin–orbit coupling. The plasma frequency is Drude's, unscreened. All electrons are taken to have one mean free path λ, which isn't calculated. Correlations that make electrons heavier are left out."], "caution": "Some of these results are doubtful; see the notes after them.", "values": {"plasma_frequency_eV": 1.23, "rms_fermi_velocity_1e5_m_per_s": 3.46, "resistivity_times_mean_free_path_1e-16_ohm_m2": 126}, "structure": {"cell": {"a": 6.554}, "sites": [["Hf", "4a", 0, 0, 0], ["Nb", "4b", 0.5, 0.5, 0.5], ["Mo", "4c", 0.25, 0.25, 0.25], ["Al", "4d", 0.75, 0.75, 0.75]], "relaxed_in": "r²SCAN", "starting_structure": "a calculated one from the Alexandria database"}, "ground_state": {"method": "r²SCAN", "program": "dft", "energy_above_hull_meV_per_atom": 100, "magnetic_order": "none"}, "notes_on_the_results": {"notes": ["On their own k-mesh, these sums have 0.086 states per eV and atom at the Fermi level.", "In this method it has few carriers, whose number rests on a slight overlap of the bands, so these figures are only rough.", "The remaining notes are on the crystal's structure and ground state.", "Spin–orbit coupling takes the ground state's density of states at the Fermi level from 0.10 to 0.07 per eV per atom."]}, "run_times": {"this_property": ["r²SCAN single point with band energies, 8 runs (4 atoms, 9×9×9 k-mesh): from 7 s (bands at 45 k-points) to 21 s (bands at 320 k-points) on 4 vCPUs (AMD EPYC), summing to 2.1 min.", "r²SCAN single point with band energies (4 atoms, 9×9×9 k-mesh, bands at 1,540 k-points): 11 s on 16 vCPUs (AMD EPYC).", "BoltzTraP2, band interpolation and Boltzmann transport, 5 runs (4 atoms, 3 bands): from 3 s (45 irreducible k-points) to 28 s (1,540 irreducible k-points) on 4 vCPUs (Intel Xeon), summing to 44 s.", "Together these used 14 vCPU-minutes."]}}